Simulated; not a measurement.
{"formula": "Mg2SeS", "space_group": "R-3m", "property": "point defect", "of": {"defect": "N on S's site"}, "method": {"name": "r²SCAN supercell at one k-point, searched from several starting structures in PBEsol, corrected for its size, and set against HSE06's band edges", "program": "VASP 6.6.1, with our DFT code for the band edges and the permittivity, and pydefect 0.10.1 for the correction", "known_error": "Twenty-four acceptors' levels were 0.26 eV from measured ones on average, and mostly too deep, and localised holes were up to 0.8 eV too deep; formation energies were 0.5 eV off for Schottky and Frenkel pairs, nearly all in halides, and a like calculation of neutral oxygen vacancies was 0.8 eV off."}, "notes": ["Charges from +1 to −1 were calculated, in a supercell of 48 atoms whose images lie 10.0 Å apart. There, at one mean-value k-point, away from Γ, VASP relaxed ten defect structures with PBEsol, and then, with r²SCAN, the best at each charge that the defect held. A relaxation stops, often at its first step in the second functional, once it is predicted to gain under 4 meV more in the first or 8 meV in the second, and that gain is counted. One that runs out of steps may have up to 50 meV left. The size correction (after Kumagai and Oba) uses a static permittivity of 15.9 to 16.1 by axis.", "Aligned by the mean electrostatic potential, HSE06's valence-band top lies 0.35 eV below r²SCAN's, and its conduction-band bottom 0.08 eV below r²SCAN's, whose gap is 2.62 eV with the supercell's settings. Unless it is said below, a deep level stays put while those edges move, so its depth changes by that edge's shift.", "The remaining notes are on the crystal's structure and ground state.", "The gap in r²SCAN is typically 20 to 30% too narrow, by our tests."], "caution": "Some of these results are doubtful; see the notes after them.", "structure": {"cell": {"a": 3.775, "c": 18.497}, "sites": [["Mg", "6c", 0, 0, 0.2469], ["Se", "3a", 0, 0, 0], ["S", "3b", 0, 0, 0.5]], "relaxed_in": "r²SCAN", "starting_structure": "a calculated one from the Alexandria database"}, "values": {"host_band_gap_eV": 2.89, "stable_charges": [0, -1], "further_charges_may_be_stable": true, "transition_levels": [{"charges": "0/-1", "above_valence_band_eV": 0.18, "below_conduction_band_eV": 2.71, "kind": "hole localised at the defect"}], "formation_energy_with_fermi_level_at_valence_band_top_eV": {"+1": 2.72, "0": 2.32, "-1": 2.5}, "formation_energy_with_fermi_level_in_mid_gap_eV": 1.05, "growth_for_these_energies": {"favours_the_defect": "most", "chemical_potentials_from_elements_at_0_K_eV": {"N": -1.03, "S": -2.5}, "in_equilibrium_with": ["the phases into which the crystal would decompose, in its place", "N₂ gas at 1000 K and 1 bar", "solid MgS from the Materials Project", "solid Mg₃N₂ from the Materials Project"]}, "unpaired_electrons": {"0": 1, "-1": 0}, "capture_of_a_carrier": {"charge_before": 0, "captures": "electron", "zero_phonon_line_eV": 2.71, "relaxation_energy_eV": 0.76, "mean_phonon_energy_meV": 32, "huang_rhys_factor": 23.3, "classical_barrier_to_nonradiative_capture_eV": 1.27, "emission_peak_if_radiative_eV": 1.96, "emission_width_at_300_K_eV": 0.49}}, "ground_state": {"method": "r²SCAN", "program": "our DFT code", "energy_above_hull_meV_per_atom": 19, "magnetic_order": "none"}, "notes_on_the_results": {"notes": ["At the level (0/−1) the hole is localised on a single N (one with 6 Mg neighbours). Its energy is taken from the orbital that it empties, in the distorted cell with that orbital filled, since r²SCAN would spread it out, and moves with the valence-band top from r²SCAN to HSE06. It isn't known whether the defect can turn positive, since no starting structure put a second hole into the first one's distortion.", "At a charge of −1, it has 6 Mg at 2.26 Å, where S had 6 Mg at 2.64 Å. At a charge of 0 the defect has the localised hole. 54% of its orbital is on one N, with 12% in all on two Se nearby. The N's 6 bonds to Mg, of 2.26 Å, lengthen by between 0.07 and 0.26 Å.", "At a charge of +1 it or the atoms near it can rearrange, but the best such structure that was found misses being stable by 0.39 eV where it comes nearest: it has 1 S at 1.89 Å and 4 Mg at 2.15 to 2.27 Å, where S had 6 Mg at 2.64 Å (of which 2 Mg are now 3.92 Å away), and lies 1.2 Å off the site.", "These energies put the crystal 19 meV per atom above its competing phases of other formulas, which is within the functional's error, so it is taken as level with them, which narrows the chemical potentials' range or fixes them.", "At a charge of 0 the defect can capture an electron from the conduction-band bottom, which frees 2.71 eV. The atoms then move, by 2.4 amu^½ Å in mass-weighted distance, and give 0.76 eV to phonons, so the emission peaks at 1.96 eV. Of that relaxation, 0.27 eV is the correction for the cell's size, mostly for the ions' polarisation beyond it. The motion and its forces are only those within the cell. By the forces that set off that motion, the phonons' mean energy is 32 meV, and so the Huang–Rhys factor is 23. That makes the band 0.37 eV wide at half its height in the cold, and 0.49 eV at 300 K. The two states' parabolas cross 1.3 eV up, which is the classical barrier to capture without light. Any error in HSE06's gap passes into these energies. Stiff modes rule the phonons' mean energy, so the Huang–Rhys factor is a lower bound. In our tests in GaN, this method's emission peaks were 0.15 to 0.9 eV too low.", "N₂ is taken as no richer than at 1000 K and 1 bar, and all else is at 0 K. With the Fermi level less than 0.39 eV below the conduction-band bottom its energy is below zero, so it would form until it had pushed the Fermi level back.", "Only the nearest neighbours are listed, so longer bonds may be left out. HSE06 often makes so wide a gap too narrow, by a few tenths of an eV or, in the widest, by over 2 eV, so levels may lie further from one edge or both than is given, and one just inside the true gap may be missed. The edges' error also passes into the formation energies of charged states, and of those with a shallow or localised carrier."]}, "run_times": {"this_property": ["Our DFT code, r²SCAN single point (4 atoms, 108 k-points): 4 s on 4 vCPUs (Intel Xeon).", "Our DFT code, HSE06 single point (4 atoms, 108 k-points): 10 s on 16 vCPUs (Intel Xeon).", "Our DFT code, r²SCAN single point with band energies (4 atoms, 256 k-points, bands at 4 k-points): 6 s on 4 vCPUs (Intel Xeon).", "Our DFT code, r²SCAN DFPT Γ-point phonons, permittivity and Born charges with their ground state (4 atoms, 108 k-points, further k-points of its own for the field's response): 18 s on 4 vCPUs (AMD EPYC).", "pydefect, finite-size charge corrections, 15 runs: 2 to 3 s each on 4 vCPUs (AMD EPYC), summing to 40 s.", "Its runs, timed or not, include those on the perfect crystal, and any on an element, but not those behind its hull of competing phases."]}}